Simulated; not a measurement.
{"formula": "BaGa(BO3)F2", "space_group": "P6_3/m", "property": "lattice thermal conductivity", "of": {"temperature_K": 600}, "method": {"name": "the phonons' Boltzmann equation with three-phonon, four-phonon and isotope scattering, and wave-like tunnelling between branches, on forces from r²SCAN", "program": "The DFT code, phono3py 4.13 and FourPhonon 1.3, with our own scripts for the force constants", "known_error": "In our test of r²SCAN near 300 K on 7 crystals with such strongly damped phonons, it was typically a factor of 1.4 from the measured value, and mostly too low."}, "notes": ["The conductivity is a mean over directions, for the perfect lattice as it is at 0 K, whether or not that survives to this temperature.", "The force constants were fitted to the forces in 84 randomly displaced supercells, with Born charges found by perturbation theory with r²SCAN.", "The strongest bonds set the cubic forces' share, which says little of a loosely held atom.", "The carriers' medians are weighted by the heat that each mode carries, and that of the free path needn't be the product of the other two. These medians follow whichever modes still carry the heat, so more scattering can raise them.", "Branches are counted from the lowest at each wavevector.", "The phonons' mesh has 405 wavevectors, and a listed mode's share of the heat is that of all its equivalent wavevectors together. The modes nearest Γ also stand for the longer waves that the mesh misses, so their shares, and those of the lowest frequencies, depend on the mesh. The four-phonon rates are sampled at random, so the lifetime and share of a mode that is scattered mostly that way can be far off.", "Tunnelling between branches is in the conductivity, and is left out of the shares of the heat and of the medians.", "The grains' walls are taken to scatter every phonon. The values by axis within one grain have the bulk crystal's tunnelling.", "Wavevectors q are in the reciprocal axes of the conventional cell.", "The remaining notes are on the crystal's structure and ground state.", "The gap in r²SCAN is typically 20 to 30% too narrow, by our tests."], "caution": "Some of these results are doubtful; see the notes after them.", "structure": {"cell": {"a": 4.894, "c": 9.579}, "sites": [["Ba", "2b", 0, 0, 0], ["Ga", "2c", "1/3", "2/3", 0.25], ["B", "2d", "2/3", "1/3", 0.25], ["O", "6h", 0.3753, 0.0652, 0.25], ["F", "4f", "1/3", "2/3", 0.0457]], "relaxed_in": "r²SCAN", "starting_structure": "a measured one from the Crystallography Open Database"}, "values": {"conductivity_W_per_m_K": 1.4, "conductivity_by_axis_W_per_m_K": {"a": 1.4, "b": 1.4, "c": 1.3}, "isotopically_pure_conductivity_W_per_m_K": 1.4, "conductivity_in_100_nm_grains_W_per_m_K": 1.2, "conductivity_by_axis_within_one_100_nm_grain_W_per_m_K": {"a": 1.3, "b": 1.3, "c": 1.1}, "frequency_below_which_heat_is_carried_in_100_nm_grains_cm-1": {"50%": 60, "90%": 288}, "percent_of_heat_by_the_lowest_three_branches_in_100_nm_grains": 59, "lattice_thermal_diffusivity_mm2_per_s": 0.46, "isochoric_heat_capacity_MJ_per_m3_K": 2.96, "heat_carriers": {"median_free_path_nm": 7.4, "median_speed_km_per_s": 2.5, "median_lifetime_ps": 2.6, "percent_of_heat_capacity_that_carries_half_the_heat": 0.76}, "frequency_below_which_heat_is_carried_cm-1": {"50%": 56, "90%": 258}, "percent_of_heat_by_frequency_cm-1": {"0 to 50": 43, "50 to 100": 36, "100 to 150": 8, "150 to 200": 1, "200 to 250": 2, "250 to 300": 2, "300 to 350": 3, "350 to 400": 0, "over 400": 5}, "percent_of_heat_by_branch": {"1": 23, "2": 20, "3": 21, "4": 4, "5": 10, "6": 3, "7 to 48": 20}, "modes_that_carry_the_most_heat": [{"branch": 3, "at": "q = (1/9, 0, 0)", "equivalent_wavevectors": 6, "frequency_cm-1": 49, "speed_km_per_s": 5.1, "lifetime_ps": 4.2, "percent_of_heat": 6.6}, {"branch": 3, "at": "q = (1/9, 0, 1/5)", "equivalent_wavevectors": 12, "frequency_cm-1": 56, "speed_km_per_s": 4.7, "lifetime_ps": 3.1, "percent_of_heat": 6.5}, {"branch": 1, "at": "q = (1/9, 0, 1/5)", "equivalent_wavevectors": 12, "frequency_cm-1": 30, "speed_km_per_s": 2.5, "lifetime_ps": 8.1, "percent_of_heat": 4.9}, {"branch": 2, "at": "q = (1/9, 0, 0)", "equivalent_wavevectors": 6, "frequency_cm-1": 26, "speed_km_per_s": 3.0, "lifetime_ps": 8.6, "percent_of_heat": 4.5}, {"branch": 1, "at": "q = (1/9, 0, 0)", "equivalent_wavevectors": 6, "frequency_cm-1": 25, "speed_km_per_s": 2.7, "lifetime_ps": 9.2, "percent_of_heat": 4.2}, {"branch": 3, "at": "q = (0, 0, 1/5)", "equivalent_wavevectors": 2, "frequency_cm-1": 29, "speed_km_per_s": 4.1, "lifetime_ps": 14, "percent_of_heat": 4.0}, {"branch": 2, "at": "q = (1/9, 0, 1/5)", "equivalent_wavevectors": 12, "frequency_cm-1": 32, "speed_km_per_s": 2.8, "lifetime_ps": 4.7, "percent_of_heat": 3.6}, {"branch": 5, "at": "q = (1/9, 0, 2/5)", "equivalent_wavevectors": 12, "frequency_cm-1": 73, "speed_km_per_s": 3.9, "lifetime_ps": 2.5, "percent_of_heat": 2.9}], "heat_capacity_weighted_anharmonic_linewidth_percent_of_frequency": 6.7, "cubic_forces_at_classical_thermal_displacements_percent_of_harmonic": 22, "four_phonon_percent_of_heat_carrying_phonons_scattering": 18, "tunnelling_percent_of_conductivity": 28}, "ground_state": {"method": "r²SCAN", "program": "dft", "energy_above_hull_meV_per_atom": 0, "magnetic_order": "none"}, "notes_on_the_results": {"notes": ["The conductivity would be 20% higher without four-phonon scattering, and unchanged in the relaxation-time approximation.", "Our own correction for the longest sound waves, which phono3py's mesh samples poorly, gives 11% of the conductivity.", "Tunnelling isn't calculated again for the mean values without four-phonon scattering, with one isotope of each element and in grains, but is held at 0.38 W/(m K).", "By the fitted force constants, the lowest optical mode at Γ is 76 cm⁻¹, moving the atoms mostly perpendicular to c, with 93% of its kinetic energy on Ba; and the lowest mode of the waves that double the cell, at A, is 48 cm⁻¹, moving the atoms mostly perpendicular to c, with 54% of its kinetic energy on Ba, 19% on Ga, 13% on O and 11% on F.", "At 600 K its phonons are strongly damped. Heat then also shifts their frequencies, which is left out, and can change the value by a third or more.", "A separate calculation of its harmonic spectrum, by frozen waves, found no imaginary mode at its own wavevectors."]}, "run_times": {"this_property": ["Drawing of randomly displaced supercells: 2 s on 4 vCPUs (Intel Xeon).", "r²SCAN single point, 72 runs: from 8 s (64 atoms, 6 k-points) to 22 s (80 atoms, 6 k-points) on 16 vCPUs, summing to 14 min.", "r²SCAN single point, 16 runs (48 atoms): from 16 s (6 k-points) to 28 s (2×2×2 k-mesh) on 4 vCPUs (AMD EPYC), summing to 5.6 min.", "r²SCAN DFPT permittivity and Born charges with their ground state (16 atoms, 75 k-points, further k-points of its own for the field's response): 8 s on 16 vCPUs (AMD EPYC).", "phono3py and FourPhonon, phonon Boltzmann transport with three-phonon scattering and randomly sampled four-phonon processes, after a fit of force constants to given forces (16 atoms, 405 three-phonon q-points): 3.0 min on 16 vCPUs (Intel Xeon).", "Together these used 4.8 vCPU-hours."]}}